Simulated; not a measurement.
{"formula": "Mg2Cd3Se5", "space_group": "I-4m2", "property": "point defect", "of": {"defect": "F on Se's site", "site": ["Se", "4f", 0, 0.5, 0.6466]}, "method": {"name": "HSE06 supercell at one k-point, with the atoms held where r²SCAN+rVV10 left them after a search in PBEsol, and corrected for its size", "program": "VASP 6.6.1, with our DFT code for the band gap and the permittivities, and pydefect 0.10.1 for the correction"}, "notes": ["Charges from +1 to −1 were calculated, in a supercell of 50 atoms whose images lie 9.6 Å apart. There, at one mean-value k-point, away from Γ, VASP relaxed 14 defect structures with PBEsol, and then, with r²SCAN+rVV10, the best at each charge that the defect held. A relaxation stops, often at its first step in the second functional, once it is predicted to gain under 4 meV more in the first or 8 meV in the second, and that gain is counted. One that runs out of steps may have up to 50 meV left. The size correction (after Kumagai and Oba) uses a static permittivity of 8.2 to 8.4 by axis. Of three sites it is on the one that is lowest at a charge of +1, by 0.05 and 1.20 eV in PBEsol. Its other charges were started only there, and on another site its levels may differ.", "Only the nearest neighbours are listed, so longer bonds may be left out.", "The remaining notes are on the crystal's structure and ground state.", "The gap in r²SCAN+rVV10 is typically 20 to 30% too narrow, by our tests."], "caution": "Some of these results are doubtful; see the notes after them.", "structure": {"cell": {"a": 4.272, "c": 30.034}, "sites": [["Mg", "4e", 0, 0, 0.4008], ["Cd", "2a", 0, 0, 0], ["Cd", "4e", 0, 0, 0.1984], ["Se", "2c", 0, 0.5, 0.25], ["Se", "4f", 0, 0.5, 0.0518], ["Se", "4f", 0, 0.5, 0.6466]], "relaxed_in": "r²SCAN+rVV10", "starting_structure": "a calculated one, made by putting other elements into a structure from the Materials Project or the Crystallography Open Database and relaxing it with the learned potential PET-OMat"}, "values": {"host_band_gap_eV": 2.25, "stable_charges": null, "transition_levels": [{"charges": "+1/-1", "above_valence_band_eV": null, "below_conduction_band_eV": null}]}, "ground_state": {"method": "r²SCAN+rVV10", "program": "our DFT code", "energy_above_hull_meV_per_atom": 12, "magnetic_order": "none"}, "notes_on_the_results": {"notes": ["VASP then ran HSE06 on two of the defect's structures and on the perfect cell, with the atoms held. Those are the states that were stable in r²SCAN or might become so, and the hybrid hasn't tested any other charge. The valence-band top is the perfect cell's highest level, moved by r²SCAN's step from its k-point to the true top, and the gap of 2.3 eV is HSE06's by our DFT code.", "As the Fermi level rises through the gap, the defect's charge seems to go from +1 to −1. (+1/−1) isn't settled: at a charge of 0, the search for a trapped electron found only one that has at most a quarter of its orbital on any one atom, and whose depth this method can't give. Whatever that state's energy, the charges +1 and −1 cross 2.07 eV above the valence-band top and 0.19 eV below the conduction-band bottom, so the donor level is at least that deep. The charge of −1 may not be stable at all, since the state at a charge of 0 may lie lower.", "Counting from the valence-band top, the study from r²SCAN+rVV10's energies, in the same gap, has (+1/−1) unsettled at 1.85 eV.", "At a charge of +1, it has 2 Mg at 1.92 Å, where Se had 2 Mg at 2.57 Å and 2 Cd at 2.64 Å (of which 2 Cd are now 3.83 Å away), and lies 0.8 Å off the site. At a charge of −1, it has 2 Mg at 1.90 Å, where Se had 2 Mg at 2.57 Å and 2 Cd at 2.64 Å (of which 2 Cd are now 3.24 to 3.28 Å away), and lies 1.5 Å off the site, and 2 Cd atoms have moved 0.7 to 0.8 Å towards the defect's site."], "on_the_method": {"known_error": "Twenty donors' levels were 0.13 eV from measured ones on average, but the eight deeper than 0.1 eV were 0.3 off and the worst 1.2."}}, "run_times": {"this_property": ["Our DFT code, r²SCAN single point, 2 runs (10 atoms): 13 s (49 k-points) and 19 s (144 k-points) on 4 vCPUs (AMD EPYC).", "Our DFT code, r²SCAN single point with band energies, 2 runs (10 atoms, 49 k-points): 12 s (bands at 3 k-points) and 20 s (bands at 33 k-points) on 4 vCPUs (AMD EPYC).", "Our DFT code, HSE06 single point (10 atoms, 49 k-points): 53 s on 16 vCPUs (AMD EPYC).", "Our DFT code, r²SCAN single point with band energies (10 atoms, 81 k-points, bands at 4 k-points): 10 s on 4 vCPUs (Intel Xeon 6975P-C).", "Our DFT code, r²SCAN DFPT Γ-point phonons, permittivity and Born charges with their ground state (10 atoms, 81 k-points, further k-points of its own for the field's response): 3.2 min on 4 vCPUs (Intel Xeon 6975P-C).", "pydefect, finite-size charge corrections, 18 runs: 2 to 4 s each on 4 vCPUs (AMD EPYC), summing to 42 s.", "Its runs, timed or not, include those on the perfect crystal, and the semilocal search for the defect's structures."]}}